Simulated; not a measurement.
{"formula": "HgIn2Te2", "space_group": "P2_1/m", "property": "optical response and colour of a metal", "method": {"name": "r²SCAN+rVV10", "program": "dft", "known_error": "In our tests on 21 metals, its reflectance near 633 nm missed the measured one by 4 percentage points in the median, but by 19 to 28 in copper, TiN and AuAl₂, and in an earlier test by 38 in VN."}, "notes": ["The spectrum is that of independent particles, without local fields or spin–orbit coupling. The free electrons' damping isn't calculated, but taken as 0.1 eV. The transitions between bands are smeared by 0.1 eV, and their lifetimes, which would smooth peaks and dips, are left out.", "A reflectance is a flat surface's at normal incidence, and the colour is that of its mirror reflection in daylight. They and ε are means over polarisations. The film is free-standing and has that mean ε, and the sunlight is AM1.5G. The sphere is far smaller than the wavelength, and a value for a range is a mean over photon energy.", "The lowest plasmon is taken as the first energy at which ε₁ rises through zero with an ε₂ under 2, or under 5 if that zero is sharp. The strongest peak of energy loss can lie far higher. Over 8 eV ε₁ often grazes zero, so the plasmon can be many eV wide, and another zero could have counted. Its energy hasn't been tested against measurement."], "structure": {"cell": {"a": 6.159, "b": 4.251, "c": 11.544, "beta": 94.18}, "sites": [["Hg", "2e", 0.2003, 0.25, 0.0392], ["In", "2e", 0.738, 0.25, 0.3929], ["In", "2e", 0.7892, 0.25, 0.7873], ["Te", "2e", 0.2378, 0.25, 0.4047], ["Te", "2e", 0.2904, 0.25, 0.788]], "relaxed_in": "r²SCAN+rVV10", "starting_structure": "a calculated one from the Alexandria database"}, "values": {"unscreened_plasma_energy_of_free_electrons_eV": 4.34, "least_unscreened_plasma_energy_over_polarisations_eV": 4.05, "polarisation_of_plasmon_and_onset": "in the direction in which the crystal conducts best", "lowest_plasmon_eV": 13.06, "interband_onset_eV": null, "reflectance_percent": {"450 nm": 52, "550 nm": 50, "633 nm": 44, "650 nm": 43}, "permittivity_at_633_nm": {"ε1": 8.8, "ε2": 15}, "interband_ε2": {"0.5 eV": 31, "0.75 eV": 23, "1 eV": 11, "1.25 eV": 10, "1.5 eV": 13, "2 eV": 16, "3 eV": 14, "5 eV": 6.6}, "colour_CIELAB": {"L*": 76, "a*": -4, "b*": -3, "C*": 5}, "sunlight_absorbed_by_an_opaque_piece_percent": 48, "daylight_through_a_10_nm_film_percent": 23, "width_of_hyperbolic_range_eV": 0.0, "absorption_of_a_small_sphere_in_water_um2_per_um3": {"400 to 700 nm": 14, "700 to 1350 nm": 8.8}, "mean_interband_ε2_from_800_to_2500_nm": 17}, "ground_state": {"method": "r²SCAN+rVV10", "program": "dft", "energy_above_hull_meV_per_atom": 86, "magnetic_order": "none"}, "notes_on_the_results": {"notes": ["The free electrons' plasma energy is 4.34 eV (4.8 at 12° from a, 4.1 along b and 4.1 at 17° from c). The plasmon is given for light polarised in the direction in which the crystal conducts best. That polarisation's ε₁ first rises through zero at 1.27 eV, but with an ε₂ of 6.4 that is too damped to count as a plasmon. The lowest zero that is sharp, or has little loss, is the plasmon at 13.06 eV.", "Up to 8 eV, the mean ε₂ of the transitions between bands has a local peak of 21 at 2.4 eV. For light polarised in the direction in which the crystal conducts best, the ε₂ of the transitions between bands is already over 1 at 0.3 eV, the lowest energy that is looked at, so no onset is given. A clear window, in which it stays under 1 just above the plasmon, is looked for only where the plasmon lies under 5 eV.", "At 633 nm, depending on the polarisation, the reflectance runs from 39 to 47%, a contrast of 8 points.", "Between 0.5 and 5 eV, a small sphere of it in water absorbs with its most prominent peak at 1.19 eV, where its cross-section for each volume is 12 μm² per μm³ and ε is −3.5 + 6.5i for the polarisation that absorbs most. By 5 eV that cross-section has risen further, to 80. The sphere's plasmon needs ε₁ near −3.5 and a small ε₂.", "From 2.47 eV to 3.29 eV, ε₁ is negative for one polarisation and positive for another, and that is the widest of several such stretches. But to count as hyperbolic it has to be larger in size than ε₂ in both, and no such range is 0.05 eV wide. Within that stretch it comes nearest at 3.08 eV, where ε is −5.4 + 17i at 26° from c and 1.1 + 11i along b."]}, "run_times": {"this_property": ["r²SCAN+rVV10 single point with independent-particle optics (10 atoms, 210 k-points, 82 empty bands): 41 min on 16 vCPUs (AMD EPYC)."]}}